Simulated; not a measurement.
{"formula": "Ni8Si2As", "space_group": "Immm", "property": "orbital make-up of the electronic states", "method": {"name": "r²SCAN, with Löwdin's projections of the states", "program": "our DFT code", "known_error": "In our tests on 61 crystals, our DFT code and VASP agreed within 0.05 eV on a centre and 1 point on a share nine times in ten, but another choice of orbitals often changes a share by 10 to 60% of itself, and typically moves a centre by 0.1 eV, or by 0.3 for an early metal's d and 0.7 for a metal's p."}, "notes": ["Our DFT code projects the states on free atoms' orbitals, made orthogonal by Löwdin's method, and our own script averages over energy, so counts and shares are approximate.", "A shell's centre is the mean energy of the middle 80% of its filled states, over all its element's atoms, and its marks are the means around their 10% and 90% points. Its count includes its share of the bonds, so a formally empty shell has one too.", "Energies are from the Fermi level, and states are counted down to −12 eV, or −17 for Si 3p, As 4s and As 4p. A shell may have gaps between its marks, so its centre is a mean and needn't be a level. Weight in a distant band can pull a mark far out, and the centre too.", "Densities of states are of both spins, and are converged to about 5%, except beside narrow peaks and in dips. Those at the Fermi level are averaged over about 0.1 eV, so beside a steep edge they take in its tail.", "The rest of the states lies in shells that aren't named, such as most elements' outer s, or in no orbital, as between the atoms. Most metals' empty p shells aren't projected on, so their neighbours' counts and shares take in part of that weight."], "values": {"filled_shells": {"Ni 3d": {"electrons_per_atom": 8.9, "centre_eV": -2.15, "lower_mark_eV": -4.3, "upper_mark_eV": -0.7}, "Si 3p": {"electrons_per_atom": 3.2, "centre_eV": -4.88, "lower_mark_eV": -7.2, "upper_mark_eV": -1.9}, "As 4s": {"electrons_per_atom": 1.6, "centre_eV": -12.95, "lower_mark_eV": -14.0, "upper_mark_eV": -6.9}, "As 4p": {"electrons_per_atom": 3.8, "centre_eV": -5.75, "lower_mark_eV": -7.6, "upper_mark_eV": -2.5}}, "states_at_the_fermi_level_per_eV_per_atom": 0.47, "mean_states_per_eV_per_atom_in_ranges_from_the_fermi_level": {"−1.5 to 0 eV": 1.56, "−0.3 to 0 eV": 0.5, "0 to 0.3 eV": 0.53, "0 to 1.5 eV": 0.4}, "shares_at_the_fermi_level_percent": {"Ni 3d": 77, "As 4p": 8, "Si 3p": 7, "As 4s": 1, "the rest": 8}, "states_at_the_fermi_level_per_eV_per_atom_of_its_element": {"Ni 3d": 0.5, "Si 3p": 0.18, "As 4s": 0.029, "As 4p": 0.39}}, "structure": {"cell": {"a": 3.629, "b": 6.301, "c": 10.661}, "sites": [["Ni", "4g", 0, 0.3054, 0], ["Ni", "4i", 0, 0, 0.1502], ["Ni", "8l", 0, 0.2249, 0.337], ["Si", "4j", 0.5, 0, 0.3153], ["As", "2b", 0, 0.5, 0.5]], "relaxed_in": "r²SCAN", "starting_structure": "a calculated one from the Alexandria database"}, "ground_state": {"method": "r²SCAN", "program": "our DFT code", "energy_above_hull_meV_per_atom": 56, "magnetic_order": "none"}, "notes_on_the_results": {"notes": ["Within 1.5 eV of the Fermi level the density of states, per eV and atom and averaged over about 0.1 eV, is highest (2.59) at −1.20 eV. Within 1.5 eV of the Fermi level it is lowest (0.28) at the upper end of that range.", "The remaining notes are on the crystal's structure and ground state.", "Another structure of this formula, one from Alexandria in space group C2/m, lies 7 meV per atom below the crystal."]}, "run_times": {"this_property": ["Our DFT code, r²SCAN single point with density of states (11 atoms, 10×10×10 k-mesh, 19×19×19 k-mesh for the density of states): 95 s on 16 vCPUs (Intel Xeon)."]}}